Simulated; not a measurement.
{"formula": "Ag2BiO3", "space_group": "Pnna", "property": "optical response and colour of a metal", "method": {"name": "r²SCAN", "program": "dft", "known_error": "In our tests on 21 metals, its reflectance near 633 nm missed the measured one by 4 percentage points in the median, but by 19 to 28 in copper, TiN and AuAl₂, and in an earlier test by 38 in VN."}, "notes": ["The spectrum is that of independent particles, without local fields or spin–orbit coupling. The free electrons' damping isn't calculated, but taken as 0.1 eV. The transitions between bands are smeared by 0.1 eV, and their lifetimes, which would smooth peaks and dips, are left out.", "A reflectance is a flat surface's at normal incidence, and the colour is that of its mirror reflection in daylight. They and ε are means over polarisations. The film is free-standing and has that mean ε, and the sunlight is AM1.5G. The sphere is far smaller than the wavelength, and a value for a range is a mean over photon energy. The dip is the lowest clear local minimum from 390 to 750 nm, and its place is only rough.", "r²SCAN puts the filled d bands of Ag too high, so any transitions from them begin too low, in a true metal by some tenths of an eV.", "The remaining notes are on the crystal's structure and ground state.", "A real form can lie above another if it is made at high pressure or temperature. DFT can also misrank two forms, as r²SCAN puts rutile above anatase, and hcp Co above bcc.", "r²SCAN puts Cu's and Ag's filled d levels too high, so such a compound's gap is typically 0.8 to 1.5 eV too narrow, and can close."], "caution": "Some of these results are doubtful; see the notes after them.", "structure": {"cell": {"a": 6.048, "b": 6.25, "c": 9.691}, "sites": [["Ag", "4a", 0, 0, 0], ["Ag", "4d", 0.2191, 0.25, 0.25], ["Bi", "4c", 0.25, 0, 0.604], ["O", "4d", 0.85, 0.25, 0.25], ["O", "8e", 0.0662, 0.6817, 0.0621]], "relaxed_in": "r²SCAN", "starting_structure": "a calculated one from the Materials Project"}, "values": {"unscreened_plasma_energy_of_free_electrons_eV": null, "polarisation_of_plasmon_and_onset": "none, as they are those of the mean ε", "lowest_plasmon_eV": null, "interband_onset_eV": null, "reflectance_percent": {"450 nm": 23, "550 nm": 17, "633 nm": 20, "650 nm": 20}, "permittivity_at_633_nm": {"ε1": 4.5, "ε2": 3.5}, "dip_in_reflectance": {"wavelength_nm": 520, "reflectance_percent": 16}, "interband_ε2": {"0.5 eV": 13, "0.75 eV": 8.3, "1 eV": 8.4, "1.25 eV": 6.1, "1.5 eV": 4.2, "2 eV": 3.5, "3 eV": 5.0, "5 eV": 4.9}, "colour_CIELAB": {"L*": 50, "a*": 9, "b*": -9, "C*": 13}, "sunlight_absorbed_by_an_opaque_piece_percent": 75, "daylight_through_a_10_nm_film_percent": 73, "width_of_hyperbolic_range_eV": 0.0, "absorption_of_a_small_sphere_in_water_um2_per_um3": {"400 to 700 nm": 9.9, "700 to 1350 nm": 9.4}, "mean_interband_ε2_from_800_to_2500_nm": 7.5}, "ground_state": {"method": "r²SCAN", "program": "dft", "energy_above_hull_meV_per_atom": 13, "magnetic_order": "none"}, "notes_on_the_results": {"notes": ["In this method it is a semimetal, whose few free carriers depend on how the Fermi level is smeared. Their plasma energy comes out about 0.9 eV (0.7 along a, 1.3 along b and 0.6 along c), which is too rough to count as a value, and the plasmon gets none either.", "Up to 8 eV, the mean ε₂ of the transitions between bands has local peaks of 5.2 at 3.0 eV, 6.0 at 4.6 eV and 5.6 at 6.6 eV. It is already over 1 at 0.3 eV, the lowest energy that is looked at, so no onset is given.", "At 633 nm, depending on the polarisation, it reflects 21% along a, 19% along b and 20% along c, a contrast of 2 points.", "Between 0.5 and 5 eV, a small sphere of it in water absorbs with its most prominent peak at 2.20 eV, where its cross-section for each volume is 11 μm² per μm³ and ε is 2.5 + 3.4i for the polarisation that absorbs most. By 5 eV that cross-section has risen further, to 40. The sphere's plasmon needs ε₁ near −3.5 and a small ε₂.", "From 0.3 eV, the lowest energy that is looked at, to 1.20 eV, ε₁ is negative for one polarisation and positive for another. But to count as hyperbolic it has to be larger in size than ε₂ in both, and no such range is 0.05 eV wide. Within that stretch it comes nearest at 0.52 eV, where ε is 2.8 + 5.8i along a, −10 + 21i along b and 11 + 12i along c.", "The remaining notes are on the crystal's structure and ground state.", "The crystal lies 13 meV per atom above another structure of this formula, a measured one (COD 1509761) in space group Pnn2."]}, "run_times": {"this_property": ["r²SCAN single point with independent-particle optics (24 atoms, 180 k-points, 90-point k-mesh for the optics, 254 bands, k·p interpolation between the k-points): 38 s on 16 vCPUs (AMD EPYC)."]}}